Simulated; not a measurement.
{"formula": "InGaVF6", "space_group": "P312", "property": "magnetic ordering temperature, exchange couplings and magnons", "method": {"name": "r²SCAN+U (U = 1 eV on V) fit to collinear orders' energies, with a classical Monte Carlo", "program": "The DFT code and UppASD 6.0.2", "known_error": "On oxides and fluorides with a U it was mostly too low, and came within a quarter of the measured ordering temperature for 7 of 9 in our first test but only 1 of 11 in a second, where it gave 0.1 to 2 times the measured one, and it was far too high for a ferromagnetic iodide."}, "notes": ["These values belong to the calculated collinear order, which may well not be the real one, and another order would have others.", "The couplings are from the energies of collinear orders, with the relaxed crystal held. 16 runs were made, in cells of up to 36 atoms. The k-meshes have 16 to 48 points.", "The model leaves out anisotropy, which can hold a collinear order against a small gain.", "The Curie–Weiss temperature is much rougher than an ordering temperature, and can have the wrong sign where couplings compete.", "A coupling's neighbours are the number of such pairs that an atom of its first site has, on average.", "With the same couplings, quantum spins S would have mean-field and Curie–Weiss temperatures (S + 1)/S times as large as these classical ones.", "With a U the couplings and magnons may still be too strong. Classical spins order too low, which can hide that in the temperature.", "The remaining notes are on the crystal's structure and ground state.", "In our tests on five chlorides and bromides, the gap in r²SCAN with a U was up to 1.5 eV too narrow. We have tested no fluoride, whose gap may be several eV too narrow.", "r²SCAN+U can choose the wrong magnetic order, or give one to a crystal that really has none."], "caution": "Some of these results are doubtful; see the notes after them.", "values": {"neel_temperature_K": null, "mean_field_temperature_K": null, "curie_weiss_temperature_K": -2.0, "model_keeps_the_order": false, "magnon_bandwidth_meV": null, "mean_spins_with_what_they_induce_μB": {"V": 3.0}, "chief_couplings": [{"pair": "V–V", "distance_Å": 5.36, "neighbours": 6, "spins": "67% opposed", "J_meV": -0.09}, {"pair": "V–V", "distance_Å": 5.92, "neighbours": 2, "spins": "opposed", "J_meV": 0.0}, {"pair": "V–V", "distance_Å": 7.98, "neighbours": 6, "spins": "33% opposed", "J_meV": 0.0}]}, "structure": {"cell": {"a": 5.356, "c": 5.915}, "sites": [["In", "1a", 0, 0, 0], ["Ga", "1d", "1/3", "2/3", 0.5], ["V", "1f", "2/3", "1/3", 0.5], ["F", "6l", 0.0262, 0.384, 0.3212]], "relaxed_in": "r²SCAN+U (U = 1 eV on V)", "starting_structure": "a calculated one from the Alexandria database"}, "ground_state": {"method": "r²SCAN+U", "program": "dft", "energy_above_hull_meV_per_atom": 40, "magnetic_order": "antiferromagnetic", "kind_of_order_is_decided_in_this_method": false}, "notes_on_the_results": {"notes": ["They are fitted to E = −Σ J e·e over pairs of unit vectors, so a positive J favours parallel spins. There are 5 couplings, out to 9.3 Å, which take in those of longer bonds. Of the couplings, 2 are too small to tell from none, and taken as none. The fit misses the energies by 0.00 meV per spin, where those energies span 0.36 meV per spin.", "All of one atom's couplings add up to: V +0.18 meV. In such a sum each counts as positive where it favours this order. In the model, parallel spins lie 0.35 meV per spin above this order, with the structure held.", "Cooled in UppASD, the model ends in a spiral or canted state, 0.05 meV per spin below this order. That gain is 34.5% of the cooled state's energy. In that state the V–V pairs at 5.36 Å that are parallel in this order have a mean cosine of −0.50, and the V–V pairs at 5.36 Å that are opposed in this order have a mean cosine of −0.50.", "In a classical Monte Carlo (UppASD) the cooled state orders at 0.45 K, against 1.1 K in mean field. Since that state isn't the collinear order that was calculated, neither of its temperatures is given as a value.", "The remaining notes are on the crystal's structure and ground state.", "The magnetic order is undecided, since the lowest states are too close to rank with confidence.", "The gap depends on the order: in r²SCAN+U and on the same k-points, another state, with a net moment of 3.0 μB per formula unit, has a gap that is 0.07 eV narrower."]}, "run_times": {"this_property": ["r²SCAN+U single point, 6 runs (18 atoms, spin-polarised): from 14 s (48 k-points) to 31 s (36 k-points) on 4 vCPUs (AMD EPYC), summing to 2.3 min.", "r²SCAN+U single point, 10 runs (36 atoms, spin-polarised): from 15 s to 21 s (both of those: 16 k-points) on 16 vCPUs (AMD EPYC), summing to 2.9 min.", "UppASD, classical Heisenberg Monte Carlo temperature scan with the model's ground state (2 spins and 14 couplings per cell, supercells of some thousands of spins): 46 s on 16 vCPUs (AMD EPYC).", "Together these used 67 vCPU-minutes."]}}